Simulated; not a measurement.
{"formula": "Sr2AgMoO6", "space_group": "P2_1/c", "property": "magnetic ordering temperature, exchange couplings and magnons", "method": {"name": "r²SCAN fit to collinear orders' energies, with a classical Monte Carlo", "program": "The DFT code and UppASD 6.0.2", "known_error": "Our tests had too few crystals with such spins to give its error."}, "notes": ["These values belong to the calculated collinear order, which may well not be the real one, and another order would have others.", "The couplings are from the energies of collinear orders, with the relaxed crystal held. 17 runs were made, in cells of up to 40 atoms. The k-meshes have 36 to 72 points.", "The magnons are from linear spin-wave theory without anisotropy.", "The Curie–Weiss temperature is much rougher than an ordering temperature, and can have the wrong sign where couplings compete.", "A coupling's neighbours are the number of such pairs that an atom of its first site has, on average.", "With the same couplings, quantum spins S would have mean-field and Curie–Weiss temperatures (S + 1)/S times as large as these classical ones.", "The remaining notes are on the crystal's structure and ground state.", "r²SCAN can choose the wrong magnetic order, or give one to a crystal that really has none."], "caution": "The crystal's structure or ground state is in some doubt; see the notes after the results.", "values": {"neel_temperature_K": 63, "mean_field_temperature_K": 96, "curie_weiss_temperature_K": -81, "model_keeps_the_order": true, "magnon_bandwidth_meV": 56, "fastest_magnon_speed_km_per_s": 50, "slowest_magnon_speed_km_per_s": 15, "mean_spins_with_what_they_induce_μB": {"Ag": 1.0}, "chief_couplings": [{"pair": "Ag–Ag", "distance_Å": 5.72, "neighbours": 4, "spins": "parallel", "J_meV": 0.49}, {"pair": "Ag–Ag", "distance_Å": 5.78, "neighbours": 2, "spins": "opposed", "J_meV": -1.5}, {"pair": "Ag–Ag", "distance_Å": 7.81, "neighbours": 2, "spins": "opposed", "J_meV": -8.7}, {"pair": "Ag–Ag", "distance_Å": 8.33, "neighbours": 2, "spins": "opposed", "J_meV": -1.2}]}, "structure": {"cell": {"a": 5.785, "b": 5.99, "c": 9.704, "beta": 126.38}, "sites": [["Ag", "2a", 0, 0, 0], ["Sr", "4e", 0.2399, 0.0531, 0.749], ["Mo", "2d", 0.5, 0, 0.5], ["O", "4e", 0.1905, 0.1763, 0.4604], ["O", "4e", 0.2792, 0.7359, 0.4515], ["O", "4e", 0.3463, 0.0309, 0.2606]], "relaxed_in": "r²SCAN", "starting_structure": "a calculated one from the Alexandria database"}, "ground_state": {"method": "r²SCAN", "program": "dft", "energy_above_hull_meV_per_atom": 90, "magnetic_order": "antiferromagnetic"}, "notes_on_the_results": {"notes": ["They are fitted to E = −Σ J e·e over pairs of unit vectors, so a positive J favours parallel spins. There are 6 couplings, out to 8.3 Å, which take in those of longer bonds. Of the couplings, 2 are too small to tell from none, and taken as none. The fit has no separate term for one bond within that reach, at 8.33 Å, so its coupling is either missing or taken in by others. The fit misses the energies by 0.96 meV per spin, where those energies span 25 meV per spin. So large a misfit could hide weak couplings that matter, so the results are rough. Divalent silver is like divalent copper, for which KCuF₃ came out over four times too warm, and it has hardly been tested here.", "All of one atom's couplings add up to: Ag +24.8 meV. In such a sum each counts as positive where it favours this order. In the model, parallel spins lie 23 meV per spin above this order, with the structure held.", "In the model this order is stable against every small turn, so no spiral, canting or other order lies lower.", "The remaining notes are on the crystal's structure and ground state.", "Without a U, the gap in r²SCAN of a compound with moments on an open d shell can be several times too narrow."]}, "run_times": {"this_property": ["r²SCAN single point, 17 runs (spin-polarised): from 13 s (20 atoms, 72 k-points) to 47 s (40 atoms, 36 k-points) on 16 vCPUs (AMD EPYC), summing to 7.0 min.", "UppASD, classical Heisenberg Monte Carlo temperature scan with the model's ground state and spin waves (4 spins and 20 couplings per cell, supercells of some thousands of spins): 18 s on 16 vCPUs (AMD EPYC).", "Together these used 2.0 vCPU-hours."]}}